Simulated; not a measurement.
{"formula": "LuRhIn5", "space_group": "P4/mmm", "property": "electric field gradients and quadrupole couplings", "method": {"name": "r²SCAN", "program": "dft", "known_error": "In our tests on 74 crystals, 83 quadrupole couplings of various elements lay typically 10% from the measured ones, and within 25% four times in five, though small ones can be far off."}, "notes": ["The gradients are for atoms at rest. Vzz is the tensor's principal value of largest size. A coupling is the size of eQVzz/h, for the isotope's tabulated quadrupole moment Q (Stone, IAEA, INDC(NDS)-0833, 2021). A site's number counts its element's sites in the structure's order.", "Spin–orbit coupling is left out, which can move the gradients at and beside Lu and In. In our tests it moved some heavy elements' by next to nothing, and Bi's in Bi₂Se₃ by over half."], "caution": "Some of these results are doubtful; see the notes after them.", "structure": {"cell": {"a": 4.605, "c": 7.369}, "sites": [["Lu", "1a", 0, 0, 0], ["Rh", "1b", 0, 0, 0.5], ["In", "1c", 0.5, 0.5, 0], ["In", "4i", 0, 0.5, 0.2986]], "relaxed_in": "r²SCAN", "starting_structure": "a calculated one from the Open Quantum Materials Database"}, "values": {"sites": {"Lu": {"Vzz_1e21_V_per_m2": -2.74, "asymmetry": 0.0, "isotope": "175Lu", "quadrupole_coupling_size_MHz": 231, "highest_NQR_line_MHz": 49.6}, "Rh": {"Vzz_1e21_V_per_m2": null}, "In1": {"Vzz_1e21_V_per_m2": 7.55, "asymmetry": 0.0, "Vzz_axis": "along c", "isotope": "115In", "quadrupole_coupling_size_MHz": 141, "highest_NQR_line_MHz": 23.5}, "In2": {"Vzz_1e21_V_per_m2": 19.7, "asymmetry": 0.47, "Vzz_axis": "at right angles to c", "isotope": "115In", "quadrupole_coupling_size_MHz": 368, "highest_NQR_line_MHz": 60.2}}}, "ground_state": {"method": "r²SCAN", "program": "dft", "energy_above_hull_meV_per_atom": 0, "magnetic_order": "none"}, "notes_on_the_results": {"notes": ["In 10²¹ V/m², Vzz comes out as +0.22 (asymmetry 0.00) at Rh. That isn't given as a value, since it changes much with the k-points.", "By Löwdin's projections, In1's p orbital along the axis of Vzz holds 0.63 electrons, and the two across it 0.75 each on average; In2's p orbital along the axis of Vzz holds 0.51 electrons, and the two across it 0.75 each on average. These counts move charge from anions to cations, so they compare only between sites with like neighbours, and to about 0.03 electron. In our tests such counts followed large changes of a gradient, but not always those of about 10%.", "At Lu, a coarser mesh of k-points may change the gradient by up to a quarter, or by 0.04 × 10²¹ V/m² where it is small."]}, "run_times": {"this_property": ["r²SCAN single point with electric field gradients (7 atoms, 2,592 k-points): 21 s on 16 vCPUs (Intel Xeon).", "r²SCAN single point with electric field gradients (7 atoms, 1,210 k-points): 37 s on 4 vCPUs (Intel Xeon).", "r²SCAN single point (7 atoms, 576 k-points): 27 s on 4 vCPUs (Intel Xeon).", "Together these used 9.9 vCPU-minutes."]}}